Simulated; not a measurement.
{"formula": "KNdS2", "space_group": "R-3m", "property": "point defect", "of": {"defect": "S vacancy"}, "method": {"name": "r²SCAN+rVV10 supercell at one k-point, searched from several starting structures in PBEsol, corrected for its size, and set against HSE06's band edges", "program": "VASP 6.6.1, with our DFT code for the band edges and the permittivity, and pydefect 0.10.1 for the correction", "known_error": "Seven anion vacancies' levels were 0.6 eV from measured ones on average; formation energies were 0.5 eV off for Schottky and Frenkel pairs, nearly all in halides, and a like calculation of neutral oxygen vacancies was 0.8 eV off."}, "notes": ["Charges from +2 to 0 were calculated, in a supercell of 48 atoms whose images lie 11.3 Å apart. There, at one mean-value k-point, away from Γ, VASP relaxed six defect structures with PBEsol, and then, with r²SCAN+rVV10, the best at each charge that the defect held. A relaxation stops, often at its first step in the second functional, once it is predicted to gain under 4 meV more in the first or 8 meV in the second, and that gain is counted. One that runs out of steps may have up to 50 meV left. The size correction (after Kumagai and Oba) uses a static permittivity of 7.2 to 14.5 by axis.", "The remaining notes are on the crystal's structure and ground state.", "Nd is calculated as trivalent, with its 4f electrons held in the core, so their moment and levels are left out. Its PAW file is pslibrary's, regenerated with an added f projector that was set by agreement with VASP.", "The gap in r²SCAN+rVV10 is usually too narrow, but the 4f levels that are left out, above all Pr's and Tb's, can really lie inside a wide gap, and make the real one narrower still."], "caution": "Some of these results are doubtful; see the notes after them.", "values": {"host_band_gap_eV": 3.13, "stable_charges": [2, 1, 0], "further_charges_may_be_stable": true, "transition_levels": [{"charges": "+2/+1", "above_valence_band_eV": 1.89, "below_conduction_band_eV": 1.24}, {"charges": "+1/0", "above_valence_band_eV": 2.92, "below_conduction_band_eV": 0.21}], "formation_energy_with_fermi_level_at_valence_band_top_eV": {"+2": -3.51, "+1": -1.62, "0": 1.3}, "formation_energy_with_fermi_level_in_mid_gap_eV": -0.38, "growth_for_these_energies": {"favours_the_defect": "most", "chemical_potentials_from_elements_at_0_K_eV": {"S": -3.91}, "in_equilibrium_with": ["elemental K", "solid NdS from the Materials Project"]}, "opposite_growth": {"chemical_potentials_from_elements_at_0_K_eV": {"S": -0.06}, "in_equilibrium_with": ["solid KNdS₄ (structure by analogy)"], "adds_to_formation_energy_eV": 3.85}, "unpaired_electrons": {"+2": 0, "+1": 1, "0": 0}, "capture_of_a_carrier": {"charge_before": 1, "captures": "hole", "zero_phonon_line_eV": 1.89, "relaxation_energy_eV": 0.71, "mean_phonon_energy_meV": 22, "huang_rhys_factor": 32.6, "classical_barrier_to_nonradiative_capture_eV": 0.49, "emission_peak_if_radiative_eV": 1.18, "emission_width_at_300_K_eV": 0.46}}, "structure": {"cell": {"a": 4.17, "c": 21.857}, "sites": [["K", "3a", 0, 0, 0], ["Nd", "3b", 0, 0, 0.5], ["S", "6c", 0, 0, 0.237]], "relaxed_in": "r²SCAN+rVV10", "starting_structure": "a measured one from the Crystallography Open Database"}, "ground_state": {"method": "r²SCAN+rVV10", "program": "our DFT code", "energy_above_hull_meV_per_atom": 0, "magnetic_order_without_4f_moments": "none"}, "notes_on_the_results": {"notes": ["Aligned by the mean electrostatic potential, HSE06's valence-band top lies 0.37 eV below r²SCAN+rVV10's, and its conduction-band bottom 0.21 eV above r²SCAN+rVV10's, whose gap is 2.55 eV with the supercell's settings. The 4f electrons of Nd are held in the core, so any band edge, level or trapping that they would bring is left out. Unless it is said below, a deep level stays put while those edges move, so its depth changes by that edge's shift.", "At a charge of +2, its 3 nearest Nd (at first 2.86 Å away) move about 0.3 Å outwards, and its 3 nearest K (at first 3.20 Å away) move about 0.15 Å outwards. At a charge of +1, with one unpaired electron and 55% of the atoms' spin on three Nd, its 3 nearest Nd (at first 2.86 Å away) move about 0.1 Å outwards, and its 3 nearest K (at first 3.20 Å away) move about 0.05 Å outwards. At a charge of 0, its 3 nearest Nd (at first 2.86 Å away) move by under 0.05 Å on average, and its 3 nearest K (at first 3.20 Å away) move about 0.05 Å inwards.", "At a charge of +1 the defect can capture a hole from the valence-band top, which frees 1.89 eV. The atoms then move, by 4.2 amu^½ Å in mass-weighted distance, and give 0.71 eV to phonons, so the emission peaks at 1.18 eV. Of that relaxation, 0.24 eV is the correction for the cell's size, mostly for the ions' polarisation beyond it. The motion and its forces are only those within the cell. By the forces that set off that motion, the phonons' mean energy is 22 meV, and so the Huang–Rhys factor is 33. That makes the band 0.29 eV wide at half its height in the cold, and 0.46 eV at 300 K. The two states' parabolas cross 0.49 eV up, which is the classical barrier to capture without light. Any error in HSE06's gap passes into these energies. Stiff modes rule the phonons' mean energy, so the Huang–Rhys factor is a lower bound. In our tests in GaN, this method's emission peaks were 0.15 to 0.9 eV too low.", "No run was made at a negative charge, since the search stops where PBEsol shows no level of the defect's own for more electrons, so such a state isn't ruled out.", "With the Fermi level less than 1.75 eV above the valence-band top its energy is below zero, so it would form until it had pushed the Fermi level back.", "HSE06 often makes so wide a gap too narrow, by a few tenths of an eV or, in the widest, by over 2 eV, so levels may lie further from one edge or both than is given, and one just inside the true gap may be missed. The edges' error also passes into the formation energies of charged states, and of those with a shallow or localised carrier.", "The remaining notes are on the crystal's structure and ground state.", "Learned potentials relaxed some other structures of this formula and put them higher, and DFT didn't calculate them, so one may still be lower."]}, "run_times": {"this_property": ["Our DFT code, r²SCAN single point, 2 runs (4 atoms): 9 s (108 k-points) and 13 s (392 k-points) on 4 vCPUs (Intel Xeon).", "Our DFT code, r²SCAN single point with band energies, 3 runs (4 atoms): from 6 s (108 k-points, bands at 8 k-points) to 12 s (196 k-points, bands at 4 k-points) on 4 vCPUs (Intel Xeon), summing to 28 s.", "Our DFT code, HSE06 single point (4 atoms, 108 k-points): 22 s on 16 vCPUs (Intel Xeon).", "Our DFT code, r²SCAN DFPT Γ-point phonons, permittivity and Born charges with their ground state (4 atoms, 108 k-points, 144-point k-mesh for the field's response in a reduced basis, 400-point k-mesh for the sum of the electric susceptibility): 4.4 min on 4 vCPUs (Intel Xeon).", "pydefect, finite-size charge corrections, 8 runs: 2 to 3 s each on 4 vCPUs, summing to 19 s.", "Its runs, timed or not, include those on the perfect crystal, and any on an element, but not those behind its hull of competing phases."]}}